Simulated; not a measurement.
{"formula": "Sr2RhZrO6", "space_group": "Fm-3m", "property": "magnetocrystalline anisotropy and orbital moments", "method": {"name": "r²SCAN with spin–orbit coupling, by second variation with a local stand-in for r²SCAN's exchange–correlation kernel in the spins' response", "program": "dft", "known_error": "On 20 ferromagnetic metals in our tests, given their measured structures and orders, it had the measured easy direction for 15 and the anisotropy constant within a factor of two for 10, but another order can reverse its sign."}, "notes": ["These values belong to the calculated collinear order, which may well not be the real one, and another order would have others.", "The finest k-mesh has 343 points, with 81 empty bands and a smearing of 0.1 eV.", "By its cubic symmetry the crystal has no anisotropy of second order.", "The remaining notes are on the crystal's structure and ground state.", "Without a U, r²SCAN can turn an insulating oxide or halide with moments into a metal.", "r²SCAN can give a metal moments that are too large, or that the real one lacks, and can choose the wrong order."], "caution": "The crystal's structure or ground state is in some doubt; see the notes after the results.", "structure": {"cell": {"a": 8.045}, "sites": [["Sr", "8c", 0.25, 0.25, 0.25], ["Rh", "4a", 0, 0, 0], ["Zr", "4b", 0.5, 0.5, 0.5], ["O", "24e", 0.2446, 0, 0]], "relaxed_in": "r²SCAN", "starting_structure": "a calculated one from the Alexandria database"}, "values": {"anisotropy_constant_MJ_per_m3": null}, "ground_state": {"method": "r²SCAN", "program": "dft", "energy_above_hull_meV_per_atom": 9, "magnetic_order": "ferromagnetic"}, "notes_on_the_results": {"notes": ["None of the figures below is given as a value, since it is an oxide or a halide that comes out as a metal, which is often false and then spoils the anisotropy.", "Spin–orbit coupling is added to the collinear state by second variation. In r²SCAN the spin moments within atomic spheres are Rh 0.50, O 0.06 μB. The net spin moment gives μ₀M = 0.09 T.", "Orbital moments within atomic spheres, in second variation, with the spins along a, and positive where parallel to the atom's spin: Rh 0.083; O 0.005 μB.", "The remaining notes are on the crystal's structure and ground state.", "The crystal lies 9 meV per atom above another structure of this formula, one built by analogy with a form of Sr₂ZrVO₆, in space group P-1.", "The Rh ions lie on a symmetry axis and, by a rough count from the net moment, may have their d level partly filled. Uniform strains that split it led to no clearly lower state, but no run started from a Jahn–Teller distortion that alternates from ion to ion. So r²SCAN could have missed a gap that needs such a distortion, or an order of the orbitals or charges.", "The ground state leaves out spin–orbit coupling, which is strong on Rh, and can change or remove the moments, and with them the order and any gap."]}, "run_times": {"this_property": ["r²SCAN single point with force-theorem magnetic anisotropy (10 atoms, 7×7×7 k-mesh, spin-polarised): 44 s on 4 vCPUs (Intel Xeon)."]}}